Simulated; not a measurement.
{"formula": "La10MgTi7O30", "space_group": "P3", "property": "relaxed structure and formation energy", "method": {"name": "r²SCAN", "program": "dft", "known_error": "On oxides and halides in our tests, it missed measured formation enthalpies by 0.07 eV per atom and volumes by 1% on average. Its competing phases and elements may have used any of our builds. Put on one zero, their energies agreed within 0.13 meV per atom in nine of ten, but about one magnetic run in fifty ended in another state."}, "notes": ["A learned potential took the relaxation's first steps, and DFT finished it. No distortion of lower symmetry was looked for, except any that an order of spins or orbitals brings, so the crystal may be unstable against one.", "The hull is built from a list of measured and predicted phases of these elements, in the same method. Most of those were relaxed by a learned potential and then loosely by DFT, which in a few left the potential's cell as it was.", "In our tests the cohesive energies of 22 transition metals missed by 0.4 eV per atom on average, and a compound carries its elements' errors in proportion.", "A label such as La1 counts that element's sites, in the structure's order.", "Our list of phases has no other structure of this formula, so none was compared.", "The relaxed crystal is itself among the listed phases, one from the Materials Project.", "The gap in r²SCAN is typically 20 to 30% too narrow, by our tests."], "structure": {"cell": {"a": 5.571, "c": 22.079}, "sites": [["La", "1a", 0, 0, 0], ["La", "1a", 0, 0, 0.1788], ["La", "1a", 0, 0, 0.4845], ["La", "1a", 0, 0, 0.6727], ["La", "1b", "1/3", "2/3", 0.0781], ["La", "1b", "1/3", "2/3", 0.3892], ["La", "1b", "1/3", "2/3", 0.5634], ["La", "1b", "1/3", "2/3", 0.8919], ["La", "1c", "2/3", "1/3", 0.2877], ["La", "1c", "2/3", "1/3", 0.7829], ["Mg", "1a", 0, 0, 0.3332], ["Ti", "1a", 0, 0, 0.8358], ["Ti", "1b", "1/3", "2/3", 0.234], ["Ti", "1b", "1/3", "2/3", 0.7298], ["Ti", "1c", "2/3", "1/3", 0.1246], ["Ti", "1c", "2/3", "1/3", 0.4386], ["Ti", "1c", "2/3", "1/3", 0.622], ["Ti", "1c", "2/3", "1/3", 0.9438], ["O", "3d", 0.0046, 0.5688, 0.9787], ["O", "3d", 0.0072, 0.4306, 0.4802], ["O", "3d", 0.1063, 0.3413, 0.2794], ["O", "3d", 0.1084, 0.7747, 0.7837], ["O", "3d", 0.3278, 0.095, 0.0852], ["O", "3d", 0.3292, 0.2307, 0.5876], ["O", "3d", 0.3346, 0.1097, 0.8808], ["O", "3d", 0.3456, 0.2387, 0.3835], ["O", "3d", 0.4374, 0.4387, 0.1801], ["O", "3d", 0.4438, 0.0019, 0.6864]], "relaxed_in": "r²SCAN", "before_relaxation": {"source": "a calculated one from the Materials Project", "space_group": "P3", "cell": {"a": 5.604, "c": 22.206}, "sites": [["La", "1a", 0, 0, 0], ["La", "1a", 0, 0, 0.1777], ["La", "1a", 0, 0, 0.4859], ["La", "1a", 0, 0, 0.6717], ["La", "1b", "1/3", "2/3", 0.0767], ["La", "1b", "1/3", "2/3", 0.3906], ["La", "1b", "1/3", "2/3", 0.5627], ["La", "1b", "1/3", "2/3", 0.8916], ["La", "1c", "2/3", "1/3", 0.2872], ["La", "1c", "2/3", "1/3", 0.782], ["Mg", "1a", 0, 0, 0.3337], ["Ti", "1a", 0, 0, 0.835], ["Ti", "1b", "1/3", "2/3", 0.2343], ["Ti", "1b", "1/3", "2/3", 0.7289], ["Ti", "1c", "2/3", "1/3", 0.1244], ["Ti", "1c", "2/3", "1/3", 0.4384], ["Ti", "1c", "2/3", "1/3", 0.6212], ["Ti", "1c", "2/3", "1/3", 0.9431], ["O", "3d", 0.0055, 0.5718, 0.9782], ["O", "3d", 0.0083, 0.4289, 0.4805], ["O", "3d", 0.1045, 0.3412, 0.2795], ["O", "3d", 0.1054, 0.7719, 0.7828], ["O", "3d", 0.327, 0.0913, 0.0846], ["O", "3d", 0.3277, 0.2316, 0.5869], ["O", "3d", 0.335, 0.1071, 0.8802], ["O", "3d", 0.3466, 0.2412, 0.3837], ["O", "3d", 0.436, 0.4356, 0.1801], ["O", "3d", 0.4414, 0.0023, 0.6854]]}}, "values": {"formation_energy_eV_per_atom": -3.622, "energy_above_hull_meV_per_atom": 16, "cohesive_energy_eV_per_atom": 6.93, "band_gap_eV": 2.77, "gap_is_direct": false, "least_direct_gap_eV": 2.81, "density_g_per_cm3": 6.23, "volume_Å3_per_atom": 12.36, "magnetic_order": "none", "dimensions_of_bonding": 3, "is_polar": true, "nearest_neighbours_Å": {"Ti–O": 1.83, "Mg–O": 2.04, "La–O": 2.38}, "neighbours": {"La1 and La7": "12 O (6 at 2.45 to 2.49 and 6 at 3.10 to 3.20 Å) [distorted LaO₁₂ anticuboctahedron]", "La2 and La10": "9 O at 2.44 to 2.79 Å [3 more O at 3.11 to 3.13 Å]", "La3 and La5": "9 O (3 at 2.38 to 2.41 and 6 at 2.73 to 2.81 Å) [3 more O at 3.17 to 3.19 Å]", "La4, La6 and La8": "9 O (6 at 2.42 to 2.58 and 3 at 2.90 to 2.95 Å) [3 more O at 3.12 to 3.16 Å]", "La9": "9 O (3 at 2.43, 3 at 2.65 and 3 at 2.89 Å) [3 more O at 3.15 Å]", "Mg": "6 O (3 at 2.04 and 3 at 2.06 Å) [MgO₆ octahedron]", "Ti1, Ti2, Ti3, Ti4 and Ti5": "6 O at 1.89 to 2.06 Å [TiO₆ octahedron, angles 85 to 101°]", "Ti6 and Ti7": "6 O (3 at 1.83 to 1.84 and 3 at 2.15 to 2.16 Å) [TiO₆ octahedron, uneven bonds, angles 81 to 104°]", "O1, O2 and O5": "1 Ti at 1.84 to 1.93 Å and 3 La at 2.38 to 2.73 Å", "O3": "1 Ti at 1.90 Å, 1 Mg at 2.06 Å and 3 La (1 at 2.43, 1 at 2.79 and 1 at 2.91 Å)", "O4 and O9": "2 Ti at 2.00 to 2.06 Å (161° apart) and 3 La (1 at 2.44 to 2.46 and 2 at 2.79 to 2.95 Å)", "O6": "1 Ti at 1.83 Å and 3 La (1 at 2.48, 1 at 2.49 and 1 at 2.80 Å)", "O7": "2 Ti at 1.92 and 2.15 Å (160° apart) and 4 La (2 at 2.48 to 2.71 and 2 at 3.10 to 3.12 Å)", "O8": "1 Ti at 2.00 Å, 1 Mg at 2.04 Å and 3 La (1 at 2.42, 1 at 2.65 and 1 at 2.81 Å)", "O10": "2 Ti at 1.91 and 2.16 Å (159° apart) and 4 La (2 at 2.49 to 2.68 and 2 at 3.12 to 3.18 Å)"}, "shortest_distances_of_other_pairs_Å": {"La–Ti": 3.33, "La–Mg": 3.34, "La–La": 3.65, "Mg–Ti": 3.89, "Ti–Ti": 3.98}, "lowest_mixture_of_other_formulas": [{"formula": "La2Ti2O7", "space_group": "P2_1", "share_of_atoms": 0.458, "formation_energy_eV_per_atom": -3.639, "structure_is_from": "the Materials Project"}, {"formula": "La2TiO5", "space_group": "Pnma", "share_of_atoms": 0.333, "formation_energy_eV_per_atom": -3.678, "structure_is_from": "the Materials Project"}, {"formula": "La2MgTiO6", "space_group": "P2_1/c", "share_of_atoms": 0.208, "formation_energy_eV_per_atom": -3.567, "structure_is_from": "the Materials Project"}], "energy_above_that_mixture_meV_per_atom": 16}, "notes_on_the_results": {"notes": ["Through its 9 to 12 O, each La shares faces with 0 to 7 La, 0 to 1 Mg and 0 to 4 Ti, edges with 0 to 6 La, 0 to 3 Mg and 0 to 6 Ti, and corners with 3 to 9 La and 0 to 3 Ti. Through its 6 O, Mg shares faces with 2 La, edges with 6 La, and corners with 6 Ti. Through its 6 O, each Ti shares faces with 1 to 4 La, edges with 3 to 6 La, and corners with 0 to 3 La, 0 to 3 Mg and 0 to 6 Ti (Ti–O–Ti 159 to 161°).", "The formation energy is relative to double hcp La, hcp Mg, ω-Ti (lower in r²SCAN than its usual form) and O₂ molecules.", "No moments survive from a start with parallel spins.", "The band gap is indirect, from M to Γ. The least direct gap lies at M."]}, "run_times": {"relaxation_and_ground_state": ["The learned potential PET-MAD, first guess at the structure, which DFT may not use (48 atoms): 16 s on 4 vCPUs (Intel Xeon).", "r²SCAN single point, 2 runs (48 atoms): 25 s (16 k-points, spin-polarised) and 1.7 min (98 k-points) on 4 vCPUs.", "r²SCAN relaxation (48 atoms, 16 k-points, 9 steps): 49 s on 4 vCPUs (Intel Xeon 6975P-C).", "r²SCAN single point with band energies (48 atoms, 16 k-points, bands at 25 k-points): 19 s on 16 vCPUs (AMD EPYC).", "r²SCAN single point with band energies (48 atoms, 16 k-points, bands at 14 k-points): 31 s on 4 vCPUs (AMD EPYC 9R45).", "Together these used 20 vCPU-minutes."]}}